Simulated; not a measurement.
{"formula": "Sr2ZnS3", "space_group": "Pnma", "property": "point defect", "of": {"defect": "Sr on Zn's site"}, "method": {"name": "HSE06 supercell at one k-point, with the atoms held where r²SCAN left them after a search in PBEsol, and corrected for its size", "program": "VASP 6.6.1, with our DFT code for the band gap and the permittivities, and pydefect 0.10.1 for the correction", "known_error": "This sort of defect wasn't checked systematically, but donors' levels deeper than 0.1 eV were 0.3 eV from measured ones on average, and anion vacancies' 0.5 eV; it binds localised holes less deeply than our study in r²SCAN, by up to 2 eV in the widest gaps."}, "notes": ["Charges from +2 to −2 were calculated, in a supercell of 96 atoms whose images lie 11.8 Å apart. There, at one mean-value k-point, away from Γ, VASP relaxed 17 defect structures with PBEsol, and then, with r²SCAN, the best at each charge that the defect held. A relaxation stops, often at its first step in the second functional, once it is predicted to gain under 4 meV more in the first or 8 meV in the second, and that gain is counted. One that runs out of steps may have up to 50 meV left. The size correction (after Kumagai and Oba) uses a static permittivity of 11.5 to 12.2 by axis.", "An electron that might trap itself beside it wasn't sought.", "The remaining notes are on the crystal's structure and ground state.", "The gap in r²SCAN is typically 20 to 30% too narrow, by our tests."], "caution": "Some of these results are doubtful; see the notes after them.", "structure": {"cell": {"a": 8.481, "b": 4.072, "c": 16.438}, "sites": [["Sr", "4c", 0.0804, 0.25, 0.2149], ["Sr", "4c", 0.2424, 0.25, 0.9579], ["Zn", "4c", 0.128, 0.25, 0.6338], ["S", "4c", 0.0061, 0.25, 0.4006], ["S", "4c", 0.1812, 0.25, 0.7737], ["S", "4c", 0.3737, 0.25, 0.5719]], "relaxed_in": "r²SCAN", "starting_structure": "a calculated one from the Materials Project"}, "values": {"stable_charges": null, "transition_levels": null}, "ground_state": {"method": "r²SCAN", "program": "our DFT code", "energy_above_hull_meV_per_atom": 36, "magnetic_order": "none"}, "notes_on_the_results": {"notes": ["VASP then ran HSE06 on two of the defect's structures and on the perfect cell, with the atoms held. Those are the states that were stable in r²SCAN or might become so, and the hybrid hasn't tested any other charge. The valence-band top is the perfect cell's highest level, moved by r²SCAN's step from its k-point to the true top, and the gap of 3.4 eV is HSE06's by our DFT code.", "Its levels in HSE06 aren't settled, since the study in r²SCAN, with self-interaction taken out, traps a hole on it, and the hybrid binds it less than that study does, and by under 0.6 eV if at all, on a structure from that study.", "Counting from the valence-band top, the study from r²SCAN's energies, in the same gap, has (+1/0) at 0.33 eV. That study's energy at a charge of +1 isn't plain r²SCAN's, whose self-interaction tends to spread a carrier. The trapped hole's energy is taken from its orbital, as calculated in the same structure without that carrier.", "These further numbers aren't settled. By HSE06's own states, at +1 and 0, (+1/0) lies 0.06 eV above the valence-band top."]}, "run_times": {"this_property": ["Our DFT code, r²SCAN single point (24 atoms, 16 k-points): 11 s on 4 vCPUs (AMD EPYC 9R45).", "Our DFT code, HSE06 single point (24 atoms, 24 k-points): 1.8 min on 32 vCPUs (AMD EPYC).", "Our DFT code, r²SCAN single point with band energies (24 atoms, 32 k-points, bands at 4 k-points): 33 s on 4 vCPUs (AMD EPYC).", "Our DFT code, r²SCAN DFPT Γ-point phonons, permittivity and Born charges with their ground state (24 atoms, 30 k-points, further k-points of its own for the field's response): 2.3 min on 16 vCPUs (AMD EPYC).", "pydefect, finite-size charge corrections, 21 runs: 2 to 10 s each on 4 vCPUs, summing to 66 s.", "Its runs, timed or not, include those on the perfect crystal, and the semilocal search for the defect's structures."]}}